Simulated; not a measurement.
{"series": "A free film of monoclinic (P2₁/c) ZrO2 with (010) faces, 6 layers of cations thick, at its crystal's own lattice, with n × (O added as a peroxide) on each face of the cell", "what_changes": "the number n", "about": "These values are gathered from the members' own records, and the series may have further members that aren't given here. A pair of members is compared in the methods that have both. The methods disagree on it if two put it in opposite orders, each by more than any stated margin, and it's otherwise too close to tell if one is within that margin. Signs are counted likewise. A percentage is null where the mean size is within the margin. Agreement between methods doesn't show that they're right.", "quantities": [{"quantity": "the mean surface energy of its two faces, against free O2 at 0 K, in J/m²", "methods_and_checks": ["Single points, in VASP unless another code is named, on r²SCAN+rVV10 structures that the learned potential PET-MAD searched, at 0 K with static nuclei. One-shot HSE06 is HSE06's energy and levels on r²SCAN+rVV10's orbitals, without self-consistency. It hasn't been checked against measurements. A search with twice the effort, from another seed, found a lower form, by over 0.02 J/m², in 3 of 34 films with an ending or moved ions that keep their phase. The largest gain was 0.09 J/m², or 8% of their mean surface energy. The records give the forms so found, but a film with no such start may have missed as much."], "members": [{"member": "n = 1", "r²SCAN+rVV10": 1.494, "r²SCAN": 1.349, "PBEsol": 1.191, "LDA": 1.26, "one-shot HSE06": 1.348, "HSE06": 1.341}, {"member": "n = 2", "r²SCAN+rVV10": 1.52, "r²SCAN": 1.451, "PBEsol": 1.193, "LDA": 1.052, "one-shot HSE06": 1.548, "HSE06": 1.535}], "agreement": {"margin": 0.02, "all methods": {"on_each_member's_sign": {"agree": 2, "disagree": 0}, "on_each_pair's_order": {"agree": 0, "disagree": 1}}, "r²SCAN against r²SCAN+rVV10": {"on_each_member's_sign": {"agree": 2, "disagree": 0}, "on_each_pair's_order": {"agree": 1, "disagree": 0}, "mean_difference": -0.107, "mean_absolute_difference_as_percent_of_the_mean_size": 7.1, "mean_absolute_difference_in_changes_between_members_as_percent_of_their_mean_size": 292.3}, "PBEsol against r²SCAN+rVV10": {"on_each_member's_sign": {"agree": 2, "disagree": 0}, "on_each_pair's_order": {"agree": 0, "disagree": 0, "too_close_to_tell": 1}, "mean_difference": -0.315, "mean_absolute_difference_as_percent_of_the_mean_size": 20.9, "mean_absolute_difference_in_changes_between_members_as_percent_of_their_mean_size": 92.3}, "LDA against r²SCAN+rVV10": {"on_each_member's_sign": {"agree": 2, "disagree": 0}, "on_each_pair's_order": {"agree": 0, "disagree": 1}, "mean_difference": -0.351, "mean_absolute_difference_as_percent_of_the_mean_size": 23.3, "mean_absolute_difference_in_changes_between_members_as_percent_of_their_mean_size": 900.0}, "one-shot HSE06 against r²SCAN+rVV10": {"on_each_member's_sign": {"agree": 2, "disagree": 0}, "on_each_pair's_order": {"agree": 1, "disagree": 0}, "mean_difference": -0.059, "mean_absolute_difference_as_percent_of_the_mean_size": 5.8, "mean_absolute_difference_in_changes_between_members_as_percent_of_their_mean_size": 669.2}, "HSE06 against r²SCAN+rVV10": {"on_each_member's_sign": {"agree": 2, "disagree": 0}, "on_each_pair's_order": {"agree": 1, "disagree": 0}, "mean_difference": -0.069, "mean_absolute_difference_as_percent_of_the_mean_size": 5.6, "mean_absolute_difference_in_changes_between_members_as_percent_of_their_mean_size": 646.2}}}, {"quantity": "the film's energy over the compound's usual crystal, against free O2 at 0 K, in meV per cation", "methods_and_checks": ["Single points, in VASP unless another code is named, on r²SCAN+rVV10 structures that the learned potential PET-MAD searched, at 0 K with static nuclei. One-shot HSE06 is HSE06's energy and levels on r²SCAN+rVV10's orbitals, without self-consistency. It hasn't been checked against measurements. A search with twice the effort, from another seed, found a lower form, by over 0.02 J/m², in 3 of 34 films with an ending or moved ions that keep their phase. The largest gain was 0.09 J/m², or 8% of their mean surface energy. The records give the forms so found, but a film with no such start may have missed as much."], "members": [{"member": "n = 1", "r²SCAN+rVV10": 416.4, "r²SCAN": 376.1, "PBEsol": 332.1, "LDA": 351.2, "one-shot HSE06": 375.7, "HSE06": 373.8}, {"member": "n = 2", "r²SCAN+rVV10": 423.7, "r²SCAN": 404.5, "PBEsol": 332.6, "LDA": 293.2, "one-shot HSE06": 431.7, "HSE06": 427.8}], "agreement": {"margin": 3.0, "all methods": {"on_each_member's_sign": {"agree": 2, "disagree": 0}, "on_each_pair's_order": {"agree": 0, "disagree": 1}}, "r²SCAN against r²SCAN+rVV10": {"on_each_member's_sign": {"agree": 2, "disagree": 0}, "on_each_pair's_order": {"agree": 1, "disagree": 0}, "mean_difference": -29.7, "mean_absolute_difference_as_percent_of_the_mean_size": 7.1, "mean_absolute_difference_in_changes_between_members_as_percent_of_their_mean_size": 289.0}, "PBEsol against r²SCAN+rVV10": {"on_each_member's_sign": {"agree": 2, "disagree": 0}, "on_each_pair's_order": {"agree": 0, "disagree": 0, "too_close_to_tell": 1}, "mean_difference": -87.7, "mean_absolute_difference_as_percent_of_the_mean_size": 20.9, "mean_absolute_difference_in_changes_between_members_as_percent_of_their_mean_size": 93.2}, "LDA against r²SCAN+rVV10": {"on_each_member's_sign": {"agree": 2, "disagree": 0}, "on_each_pair's_order": {"agree": 0, "disagree": 1}, "mean_difference": -97.8, "mean_absolute_difference_as_percent_of_the_mean_size": 23.3, "mean_absolute_difference_in_changes_between_members_as_percent_of_their_mean_size": 894.5}, "one-shot HSE06 against r²SCAN+rVV10": {"on_each_member's_sign": {"agree": 2, "disagree": 0}, "on_each_pair's_order": {"agree": 1, "disagree": 0}, "mean_difference": -16.3, "mean_absolute_difference_as_percent_of_the_mean_size": 5.8, "mean_absolute_difference_in_changes_between_members_as_percent_of_their_mean_size": 667.1}, "HSE06 against r²SCAN+rVV10": {"on_each_member's_sign": {"agree": 2, "disagree": 0}, "on_each_pair's_order": {"agree": 1, "disagree": 0}, "mean_difference": -19.2, "mean_absolute_difference_as_percent_of_the_mean_size": 5.6, "mean_absolute_difference_in_changes_between_members_as_percent_of_their_mean_size": 639.7}}}, {"quantity": "the film's gap, in eV", "methods_and_checks": ["Single points, in VASP unless another code is named, on r²SCAN+rVV10 structures that the learned potential PET-MAD searched, at 0 K with static nuclei. One-shot HSE06 is HSE06's energy and levels on r²SCAN+rVV10's orbitals, without self-consistency. The crystals' ionisation energies in HSE06, one-shot or self-consistent, against 9 from photoemission on oxides and GaN: 7% off on average (our mark is 10%), and 3 are too large in size; the changes between them are 71% off (mark 50%), and 24 of 27 go the right way. This missed our marks. A search with twice the effort, from another seed, found a lower form, by over 0.02 J/m², in 3 of 34 films with an ending or moved ions that keep their phase. The largest gain was 0.09 J/m², or 8% of their mean surface energy. The records give the forms so found, but a film with no such start may have missed as much. One-shot gaps are wider than self-consistent ones by 10% in TiO2, 32% in CeO2, and within 5% of them in our other compounds that had both."], "members": [{"member": "n = 1", "r²SCAN+rVV10": 3.8, "one-shot HSE06": 5.16, "HSE06": 5.05}, {"member": "n = 2", "r²SCAN+rVV10": 3.49, "one-shot HSE06": 4.85, "HSE06": 4.72}], "agreement": {"margin": 0.05, "all methods": {"on_each_member's_sign": {"agree": 2, "disagree": 0}, "on_each_pair's_order": {"agree": 1, "disagree": 0}}, "one-shot HSE06 against r²SCAN+rVV10": {"on_each_member's_sign": {"agree": 2, "disagree": 0}, "on_each_pair's_order": {"agree": 1, "disagree": 0}, "mean_difference": 1.36, "mean_absolute_difference_as_percent_of_the_mean_size": 37.3, "mean_absolute_difference_in_changes_between_members_as_percent_of_their_mean_size": 0.0}, "HSE06 against r²SCAN+rVV10": {"on_each_member's_sign": {"agree": 2, "disagree": 0}, "on_each_pair's_order": {"agree": 1, "disagree": 0}, "mean_difference": 1.24, "mean_absolute_difference_as_percent_of_the_mean_size": 34.0, "mean_absolute_difference_in_changes_between_members_as_percent_of_their_mean_size": 6.5}}}, {"quantity": "the crystal's ionisation energy through the film's faces, as their mean, in eV", "methods_and_checks": ["Single points, in VASP unless another code is named, on r²SCAN+rVV10 structures that the learned potential PET-MAD searched, at 0 K with static nuclei. One-shot HSE06 is HSE06's energy and levels on r²SCAN+rVV10's orbitals, without self-consistency. The crystals' ionisation energies in HSE06, one-shot or self-consistent, against 9 from photoemission on oxides and GaN: 7% off on average (our mark is 10%), and 3 are too large in size; the changes between them are 71% off (mark 50%), and 24 of 27 go the right way. This missed our marks. A search with twice the effort, from another seed, found a lower form, by over 0.02 J/m², in 3 of 34 films with an ending or moved ions that keep their phase. The largest gain was 0.09 J/m², or 8% of their mean surface energy. The records give the forms so found, but a film with no such start may have missed as much. One-shot gaps are wider than self-consistent ones by 10% in TiO2, 32% in CeO2, and within 5% of them in our other compounds that had both."], "members": [{"member": "n = 1", "r²SCAN+rVV10": 8.1, "one-shot HSE06": 8.83, "HSE06": 8.85}, {"member": "n = 2", "r²SCAN+rVV10": 8.21, "one-shot HSE06": 8.94, "HSE06": 8.99}], "agreement": {"margin": 0.05, "all methods": {"on_each_member's_sign": {"agree": 2, "disagree": 0}, "on_each_pair's_order": {"agree": 1, "disagree": 0}}, "one-shot HSE06 against r²SCAN+rVV10": {"on_each_member's_sign": {"agree": 2, "disagree": 0}, "on_each_pair's_order": {"agree": 1, "disagree": 0}, "mean_difference": 0.73, "mean_absolute_difference_as_percent_of_the_mean_size": 9.0, "mean_absolute_difference_in_changes_between_members_as_percent_of_their_mean_size": 0.0}, "HSE06 against r²SCAN+rVV10": {"on_each_member's_sign": {"agree": 2, "disagree": 0}, "on_each_pair's_order": {"agree": 1, "disagree": 0}, "mean_difference": 0.765, "mean_absolute_difference_as_percent_of_the_mean_size": 9.4, "mean_absolute_difference_in_changes_between_members_as_percent_of_their_mean_size": 27.3}}}, {"quantity": "the energy of the change from the bare film, against free O2 at 0 K, in eV for each (O added as a peroxide)", "methods_and_checks": ["Single points, in VASP unless another code is named, on r²SCAN+rVV10 structures that the learned potential PET-MAD searched, at 0 K with static nuclei. One-shot HSE06 is HSE06's energy and levels on r²SCAN+rVV10's orbitals, without self-consistency. It hasn't been checked against measurements. A search with twice the effort, from another seed, found a lower form, by over 0.02 J/m², in 3 of 34 films with an ending or moved ions that keep their phase. The largest gain was 0.09 J/m², or 8% of their mean surface energy. The records give the forms so found, but a film with no such start may have missed as much."], "members": [{"member": "n = 1", "r²SCAN+rVV10": -0.181, "r²SCAN": -0.065, "PBEsol": -0.234, "LDA": -0.536, "one-shot HSE06": 0.088, "HSE06": 0.074}, {"member": "n = 2", "r²SCAN+rVV10": -0.069, "r²SCAN": 0.053, "PBEsol": -0.115, "LDA": -0.442, "one-shot HSE06": 0.212, "HSE06": 0.199}], "agreement": {"margin": 0.03, "all methods": {"on_each_member's_sign": {"agree": 0, "disagree": 2}, "on_each_pair's_order": {"agree": 1, "disagree": 0}}, "r²SCAN against r²SCAN+rVV10": {"on_each_member's_sign": {"agree": 1, "disagree": 1}, "on_each_pair's_order": {"agree": 1, "disagree": 0}, "mean_difference": 0.119, "mean_absolute_difference_as_percent_of_the_mean_size": 95.2, "mean_absolute_difference_in_changes_between_members_as_percent_of_their_mean_size": 5.4}, "PBEsol against r²SCAN+rVV10": {"on_each_member's_sign": {"agree": 2, "disagree": 0}, "on_each_pair's_order": {"agree": 1, "disagree": 0}, "mean_difference": -0.0495, "mean_absolute_difference_as_percent_of_the_mean_size": 39.6, "mean_absolute_difference_in_changes_between_members_as_percent_of_their_mean_size": 6.3}, "LDA against r²SCAN+rVV10": {"on_each_member's_sign": {"agree": 2, "disagree": 0}, "on_each_pair's_order": {"agree": 1, "disagree": 0}, "mean_difference": -0.364, "mean_absolute_difference_as_percent_of_the_mean_size": 291.2, "mean_absolute_difference_in_changes_between_members_as_percent_of_their_mean_size": 16.1}, "one-shot HSE06 against r²SCAN+rVV10": {"on_each_member's_sign": {"agree": 0, "disagree": 2}, "on_each_pair's_order": {"agree": 1, "disagree": 0}, "mean_difference": 0.275, "mean_absolute_difference_as_percent_of_the_mean_size": 220.0, "mean_absolute_difference_in_changes_between_members_as_percent_of_their_mean_size": 10.7}, "HSE06 against r²SCAN+rVV10": {"on_each_member's_sign": {"agree": 0, "disagree": 2}, "on_each_pair's_order": {"agree": 1, "disagree": 0}, "mean_difference": 0.262, "mean_absolute_difference_as_percent_of_the_mean_size": 209.2, "mean_absolute_difference_in_changes_between_members_as_percent_of_their_mean_size": 11.6}}}, {"quantity": "the mean surface stress, in N/m", "methods_and_checks": ["Single points, in VASP unless another code is named, on r²SCAN+rVV10 structures that the learned potential PET-MAD searched, at 0 K with static nuclei. One-shot HSE06 is HSE06's energy and levels on r²SCAN+rVV10's orbitals, without self-consistency. It hasn't been checked against measurements. A search with twice the effort, from another seed, found a lower form, by over 0.02 J/m², in 3 of 34 films with an ending or moved ions that keep their phase. The largest gain was 0.09 J/m², or 8% of their mean surface energy. The records give the forms so found, but a film with no such start may have missed as much."], "members": [{"member": "n = 1", "r²SCAN+rVV10": 2.73}, {"member": "n = 2", "r²SCAN+rVV10": 1.95}]}]}